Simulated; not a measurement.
{"formula": "SrCa4P8", "space_group": "C2/m", "property": "orbital make-up of the electronic states", "method": {"name": "r²SCAN, with Löwdin's projections of the states", "program": "our DFT code", "known_error": "In our tests on 61 crystals, our DFT code and VASP agreed within 0.05 eV on a centre and 1 point on a share nine times in ten, but another choice of orbitals often changes a share by 10 to 60% of itself, and typically moves a centre by 0.1 eV, or by 0.3 for an early metal's d and 0.7 for a metal's p."}, "notes": ["Our DFT code projects the states on free atoms' orbitals, made orthogonal by Löwdin's method, and our own script averages over energy, so counts and shares are approximate.", "A shell's centre is the mean energy of the middle 80% of its filled states, over all its element's atoms, and its marks are the means around their 10% and 90% points. Its count includes its share of the bonds, so a formally empty shell has one too.", "Energies are from the valence-band top, and states are counted down to −17 eV. A shell may have gaps between its marks, so its centre is a mean and needn't be a level. Weight in a distant band can pull a mark far out, and the centre too.", "The shares of the highest filled and the lowest empty state are means over any states that are degenerate with them. Those within 0.3 eV can differ, since a flatter band nearby can outweigh that state.", "The rest of the states lies in shells that aren't named, such as most elements' outer s, or in no orbital, as between the atoms. Most metals' empty p shells aren't projected on, so their neighbours' counts and shares take in part of that weight.", "The empty d shells of Sr and Ca are projected on for the shares, and not for the counts.", "The d shells of Sr and Ca are wide enough to take in part of the neighbours' states, so their weight in the filled states can be too high.", "The remaining notes are on the crystal's structure and ground state.", "The gap in r²SCAN is typically 20 to 30% too narrow, by our tests."], "structure": {"cell": {"a": 6.993, "b": 11.929, "c": 7.545, "beta": 107.18}, "sites": [["Sr", "2a", 0, 0, 0], ["Ca", "4g", 0, 0.3262, 0], ["Ca", "4h", 0, 0.1645, 0.5], ["P", "4i", 0.2805, 0, 0.7425], ["P", "4i", 0.4486, 0, 0.3386], ["P", "8j", 0.2221, 0.3453, 0.7332]], "relaxed_in": "r²SCAN", "starting_structure": "a calculated one, made by putting other elements into a structure from the Materials Project or the Crystallography Open Database and relaxing it with the learned potential PET-OMat"}, "values": {"filled_shells": {"P 3p": {"electrons_per_atom": 4.1, "centre_eV": -2.29, "lower_mark_eV": -7.1, "upper_mark_eV": -0.5}}, "shares_within_0.3_eV_of_the_valence_band_top_percent": {"P 3p": 83, "Ca 3d": 13, "Sr 4d": 2, "the rest": 2}, "shares_within_0.3_eV_of_the_conduction_band_bottom_percent": {"Ca 3d": 44, "P 3p": 28, "Sr 4d": 10, "the rest": 18}, "shares_of_the_highest_filled_state_percent": {"P 3p": 88, "Ca 3d": 9, "Sr 4d": 1, "the rest": 2}, "shares_of_the_lowest_empty_state_percent": {"Ca 3d": 49, "P 3p": 26, "Sr 4d": 7, "the rest": 18}}, "ground_state": {"method": "r²SCAN", "program": "our DFT code", "energy_above_hull_meV_per_atom": 7, "magnetic_order": "none"}, "run_times": {"this_property": ["Our DFT code, r²SCAN single point with density of states, 2 runs (13 atoms, 100 k-points, 800-point k-mesh for the density of states): 29 to 33 s each on 16 vCPUs (AMD EPYC).", "Of these, the runs added for the analysis of the shells (methods run: r²SCAN) used 7.7 vCPU-minutes.", "Of these, the runs added for the analysis of the band edges (methods run: r²SCAN) used 8.8 vCPU-minutes.", "A calculation may also rest on runs that weren't added for it."]}}